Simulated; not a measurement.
{"series": "dissociative adsorption, as the reaction changes (crystal: diamond; face: (110); cover of the other sites: H; at two bonded surface atoms (bare C and bare C))", "what_changes": "the reaction", "about": "These values are gathered from the members' own records, and the series may have further members that aren't given here. A pair of members is compared in the methods that have both. The methods disagree on it if two put it in opposite orders, each by more than any stated margin, and it's otherwise too close to tell if one is within that margin. Signs are counted likewise. A percentage is null where the mean size is within the margin. Agreement between methods doesn't show that they're right.", "quantities": [{"quantity": "the barrier from the lowest earlier minimum on the surface to the saddle, in eV", "methods_and_checks": ["Plane-wave PAW DFT on slabs in the DFT code, with no zero-point terms. A learned potential proposed the structures, r²SCAN+rVV10 converged them, and any other method is a single point on those. This sort of step missed our check against measurements. Against 3 measured activation energies of hydrides' and HCl's sticking on Si(001) and Ge(001), with zero-point terms added and the lowest of our mechanisms for each, r²SCAN+rVV10 was off by 0.33 eV on average (98% of their mean size), and too low in each. On the same structures the error was 0.26 eV (77%) in HSE06-D3(BJ), 0.21 eV (62%) in rev-vdW-DF2, 0.19 eV (57%) in RPBE. An apparent activation energy of sticking is only a rough measure of the saddle's energy from the gas. RPBE has no dispersion term, so can put a state that dispersion binds, as it does a large adsorbed molecule, far too high. The methods' agreement is therefore also counted without it."], "members": [{"member": "B(CH₃)₃(g) → B(CH₃)₂* + CH₃*", "note": "Its own record lists a doubt.", "r²SCAN+rVV10": 1.29, "HSE06-D3(BJ)": 1.24, "rev-vdW-DF2": 1.21, "RPBE": 1.94, "ωB97M-V": 1.14}, {"member": "BH₃(g) → BH₂* + H*", "r²SCAN+rVV10": 0.09, "HSE06-D3(BJ)": 0.03, "rev-vdW-DF2": 0.09, "RPBE": 0.15, "ωB97M-V": 0.04}, {"member": "H₂O(g) → OH* + H*", "note": "No path was found."}, {"member": "NH₃(g) → NH₂* + H*", "r²SCAN+rVV10": 1.2, "HSE06-D3(BJ)": 1.16, "rev-vdW-DF2": 1.1, "RPBE": 1.54, "ωB97M-V": 1.05}, {"member": "PH₃(g) → PH₂* + H*", "r²SCAN+rVV10": 0.24, "HSE06-D3(BJ)": 0.3, "rev-vdW-DF2": 0.3, "RPBE": 0.41}], "agreement": {"margin": 0.03, "all methods but RPBE": {"on_each_member's_sign": {"agree": 3, "disagree": 0, "too_close_to_tell": 1}, "on_each_pair's_order": {"agree": 6, "disagree": 0}}, "all methods": {"on_each_member's_sign": {"agree": 3, "disagree": 0, "too_close_to_tell": 1}, "on_each_pair's_order": {"agree": 6, "disagree": 0}}, "HSE06-D3(BJ) against r²SCAN+rVV10": {"on_each_member's_sign": {"agree": 3, "disagree": 0, "too_close_to_tell": 1}, "on_each_pair's_order": {"agree": 6, "disagree": 0}, "mean_difference": -0.0225, "mean_absolute_difference_as_percent_of_the_mean_size": 7.4, "mean_absolute_difference_in_changes_between_members_as_percent_of_their_mean_size": 8.1}, "rev-vdW-DF2 against r²SCAN+rVV10": {"on_each_member's_sign": {"agree": 4, "disagree": 0}, "on_each_pair's_order": {"agree": 6, "disagree": 0}, "mean_difference": -0.03, "mean_absolute_difference_as_percent_of_the_mean_size": 8.5, "mean_absolute_difference_in_changes_between_members_as_percent_of_their_mean_size": 12.3}, "ωB97M-V against r²SCAN+rVV10": {"on_each_member's_sign": {"agree": 3, "disagree": 0}, "on_each_pair's_order": {"agree": 3, "disagree": 0}, "mean_difference": -0.117, "mean_absolute_difference_as_percent_of_the_mean_size": 13.6, "mean_absolute_difference_in_changes_between_members_as_percent_of_their_mean_size": 8.3}, "RPBE against r²SCAN+rVV10": {"on_each_member's_sign": {"agree": 4, "disagree": 0}, "on_each_pair's_order": {"agree": 6, "disagree": 0}, "mean_difference": 0.305, "mean_absolute_difference_as_percent_of_the_mean_size": 43.3, "mean_absolute_difference_in_changes_between_members_as_percent_of_their_mean_size": 42.5}}}, {"quantity": "the largest rise on the whole way from the reactants to the products, any desorption included, in eV", "methods_and_checks": ["Plane-wave PAW DFT on slabs in the DFT code, with no zero-point terms. A learned potential proposed the structures, r²SCAN+rVV10 converged them, and any other method is a single point on those. This sort of step missed our check against measurements. Against 3 measured activation energies of hydrides' and HCl's sticking on Si(001) and Ge(001), with zero-point terms added and the lowest of our mechanisms for each, r²SCAN+rVV10 was off by 0.33 eV on average (98% of their mean size), and too low in each. On the same structures the error was 0.26 eV (77%) in HSE06-D3(BJ), 0.21 eV (62%) in rev-vdW-DF2, 0.19 eV (57%) in RPBE. An apparent activation energy of sticking is only a rough measure of the saddle's energy from the gas. RPBE has no dispersion term, so can put a state that dispersion binds, as it does a large adsorbed molecule, far too high. The methods' agreement is therefore also counted without it."], "members": [{"member": "B(CH₃)₃(g) → B(CH₃)₂* + CH₃*", "note": "Its own record lists a doubt.", "r²SCAN+rVV10": 1.29, "HSE06-D3(BJ)": 1.24, "rev-vdW-DF2": 1.21, "RPBE": 2.22, "ωB97M-V": 1.14}, {"member": "BH₃(g) → BH₂* + H*", "r²SCAN+rVV10": 0.09, "HSE06-D3(BJ)": 0.03, "rev-vdW-DF2": 0.09, "RPBE": 0.15, "ωB97M-V": 0.04}, {"member": "H₂O(g) → OH* + H*", "note": "No path was found."}, {"member": "NH₃(g) → NH₂* + H*", "r²SCAN+rVV10": 1.2, "HSE06-D3(BJ)": 1.16, "rev-vdW-DF2": 1.1, "RPBE": 1.54, "ωB97M-V": 1.05}, {"member": "PH₃(g) → PH₂* + H*", "r²SCAN+rVV10": 0.24, "HSE06-D3(BJ)": 0.3, "rev-vdW-DF2": 0.3, "RPBE": 0.5}], "agreement": {"margin": 0.03, "all methods but RPBE": {"on_each_member's_sign": {"agree": 3, "disagree": 0, "too_close_to_tell": 1}, "on_each_pair's_order": {"agree": 6, "disagree": 0}}, "all methods": {"on_each_member's_sign": {"agree": 3, "disagree": 0, "too_close_to_tell": 1}, "on_each_pair's_order": {"agree": 6, "disagree": 0}}, "HSE06-D3(BJ) against r²SCAN+rVV10": {"on_each_member's_sign": {"agree": 3, "disagree": 0, "too_close_to_tell": 1}, "on_each_pair's_order": {"agree": 6, "disagree": 0}, "mean_difference": -0.0225, "mean_absolute_difference_as_percent_of_the_mean_size": 7.4, "mean_absolute_difference_in_changes_between_members_as_percent_of_their_mean_size": 8.1}, "rev-vdW-DF2 against r²SCAN+rVV10": {"on_each_member's_sign": {"agree": 4, "disagree": 0}, "on_each_pair's_order": {"agree": 6, "disagree": 0}, "mean_difference": -0.03, "mean_absolute_difference_as_percent_of_the_mean_size": 8.5, "mean_absolute_difference_in_changes_between_members_as_percent_of_their_mean_size": 12.3}, "ωB97M-V against r²SCAN+rVV10": {"on_each_member's_sign": {"agree": 3, "disagree": 0}, "on_each_pair's_order": {"agree": 3, "disagree": 0}, "mean_difference": -0.117, "mean_absolute_difference_as_percent_of_the_mean_size": 13.6, "mean_absolute_difference_in_changes_between_members_as_percent_of_their_mean_size": 8.3}, "RPBE against r²SCAN+rVV10": {"on_each_member's_sign": {"agree": 4, "disagree": 0}, "on_each_pair's_order": {"agree": 6, "disagree": 0}, "mean_difference": 0.398, "mean_absolute_difference_as_percent_of_the_mean_size": 56.4, "mean_absolute_difference_in_changes_between_members_as_percent_of_their_mean_size": 59.0}}}, {"quantity": "the saddle's energy from the gas, in eV", "methods_and_checks": ["Plane-wave PAW DFT on slabs in the DFT code, with no zero-point terms. A learned potential proposed the structures, r²SCAN+rVV10 converged them, and any other method is a single point on those. This sort of step missed our check against measurements. Against 3 measured activation energies of hydrides' and HCl's sticking on Si(001) and Ge(001), with zero-point terms added and the lowest of our mechanisms for each, r²SCAN+rVV10 was off by 0.33 eV on average (98% of their mean size), and too low in each. On the same structures the error was 0.26 eV (77%) in HSE06-D3(BJ), 0.21 eV (62%) in rev-vdW-DF2, 0.19 eV (57%) in RPBE. An apparent activation energy of sticking is only a rough measure of the saddle's energy from the gas. RPBE has no dispersion term, so can put a state that dispersion binds, as it does a large adsorbed molecule, far too high. The methods' agreement is therefore also counted without it."], "members": [{"member": "B(CH₃)₃(g) → B(CH₃)₂* + CH₃*", "note": "Its own record lists a doubt.", "r²SCAN+rVV10": 0.86, "HSE06-D3(BJ)": 0.8, "rev-vdW-DF2": 0.79, "RPBE": 2.22, "ωB97M-V": 0.61}, {"member": "BH₃(g) → BH₂* + H*", "r²SCAN+rVV10": -1.4, "HSE06-D3(BJ)": -1.47, "rev-vdW-DF2": -1.4, "RPBE": -0.83, "ωB97M-V": -1.44}, {"member": "H₂O(g) → OH* + H*", "note": "No path was found."}, {"member": "NH₃(g) → NH₂* + H*", "r²SCAN+rVV10": 0.95, "HSE06-D3(BJ)": 0.92, "rev-vdW-DF2": 0.86, "RPBE": 1.55, "ωB97M-V": 0.8}, {"member": "PH₃(g) → PH₂* + H*", "r²SCAN+rVV10": -0.02, "HSE06-D3(BJ)": 0.01, "rev-vdW-DF2": 0.05, "RPBE": 0.5}], "agreement": {"margin": 0.03, "all methods but RPBE": {"on_each_member's_sign": {"agree": 3, "disagree": 0, "too_close_to_tell": 1}, "on_each_pair's_order": {"agree": 6, "disagree": 0}}, "all methods": {"on_each_member's_sign": {"agree": 3, "disagree": 0, "too_close_to_tell": 1}, "on_each_pair's_order": {"agree": 5, "disagree": 1}}, "HSE06-D3(BJ) against r²SCAN+rVV10": {"on_each_member's_sign": {"agree": 3, "disagree": 0, "too_close_to_tell": 1}, "on_each_pair's_order": {"agree": 6, "disagree": 0}, "mean_difference": -0.0325, "mean_absolute_difference_as_percent_of_the_mean_size": 5.9, "mean_absolute_difference_in_changes_between_members_as_percent_of_their_mean_size": 4.2}, "rev-vdW-DF2 against r²SCAN+rVV10": {"on_each_member's_sign": {"agree": 3, "disagree": 0, "too_close_to_tell": 1}, "on_each_pair's_order": {"agree": 6, "disagree": 0}, "mean_difference": -0.0225, "mean_absolute_difference_as_percent_of_the_mean_size": 7.1, "mean_absolute_difference_in_changes_between_members_as_percent_of_their_mean_size": 6.9}, "ωB97M-V against r²SCAN+rVV10": {"on_each_member's_sign": {"agree": 3, "disagree": 0}, "on_each_pair's_order": {"agree": 3, "disagree": 0}, "mean_difference": -0.147, "mean_absolute_difference_as_percent_of_the_mean_size": 13.7, "mean_absolute_difference_in_changes_between_members_as_percent_of_their_mean_size": 8.9}, "RPBE against r²SCAN+rVV10": {"on_each_member's_sign": {"agree": 3, "disagree": 0, "too_close_to_tell": 1}, "on_each_pair's_order": {"agree": 5, "disagree": 1}, "mean_difference": 0.763, "mean_absolute_difference_as_percent_of_the_mean_size": 94.4, "mean_absolute_difference_in_changes_between_members_as_percent_of_their_mean_size": 32.2}}}, {"quantity": "the adsorption energy, in eV", "methods_and_checks": ["Plane-wave PAW DFT on slabs in the DFT code, with no zero-point terms. A learned potential proposed the structures, r²SCAN+rVV10 converged them, and any other method is a single point on those. This sort of step missed our check against measurements. Against 3 measured activation energies of hydrides' and HCl's sticking on Si(001) and Ge(001), with zero-point terms added and the lowest of our mechanisms for each, r²SCAN+rVV10 was off by 0.33 eV on average (98% of their mean size), and too low in each. On the same structures the error was 0.26 eV (77%) in HSE06-D3(BJ), 0.21 eV (62%) in rev-vdW-DF2, 0.19 eV (57%) in RPBE. An apparent activation energy of sticking is only a rough measure of the saddle's energy from the gas. RPBE has no dispersion term, so can put a state that dispersion binds, as it does a large adsorbed molecule, far too high. The methods' agreement is therefore also counted without it."], "members": [{"member": "B(CH₃)₃(g) → B(CH₃)₂* + CH₃*", "note": "Its own record lists a doubt.", "r²SCAN+rVV10": -0.44, "HSE06-D3(BJ)": -0.43, "rev-vdW-DF2": -0.41, "RPBE": 0.28, "ωB97M-V": -0.53}, {"member": "BH₃(g) → BH₂* + H*", "r²SCAN+rVV10": -1.5, "HSE06-D3(BJ)": -1.51, "rev-vdW-DF2": -1.48, "RPBE": -0.99, "ωB97M-V": -1.48}, {"member": "H₂O(g) → OH* + H*", "r²SCAN+rVV10": -0.35, "HSE06-D3(BJ)": -0.32, "rev-vdW-DF2": -0.34, "RPBE": -0.1, "ωB97M-V": -0.33}, {"member": "NH₃(g) → NH₂* + H*", "r²SCAN+rVV10": -0.25, "HSE06-D3(BJ)": -0.24, "rev-vdW-DF2": -0.23, "RPBE": 0.01, "ωB97M-V": -0.25}, {"member": "PH₃(g) → PH₂* + H*", "r²SCAN+rVV10": -0.26, "HSE06-D3(BJ)": -0.29, "rev-vdW-DF2": -0.25, "RPBE": 0.09}], "agreement": {"margin": 0.03, "all methods but RPBE": {"on_each_member's_sign": {"agree": 5, "disagree": 0}, "on_each_pair's_order": {"agree": 8, "disagree": 0, "too_close_to_tell": 2}}, "all methods": {"on_each_member's_sign": {"agree": 2, "disagree": 2, "too_close_to_tell": 1}, "on_each_pair's_order": {"agree": 5, "disagree": 4, "too_close_to_tell": 1}}, "HSE06-D3(BJ) against r²SCAN+rVV10": {"on_each_member's_sign": {"agree": 5, "disagree": 0}, "on_each_pair's_order": {"agree": 8, "disagree": 0, "too_close_to_tell": 2}, "mean_difference": 0.002, "mean_absolute_difference_as_percent_of_the_mean_size": 3.2, "mean_absolute_difference_in_changes_between_members_as_percent_of_their_mean_size": 5.2}, "rev-vdW-DF2 against r²SCAN+rVV10": {"on_each_member's_sign": {"agree": 5, "disagree": 0}, "on_each_pair's_order": {"agree": 9, "disagree": 0, "too_close_to_tell": 1}, "mean_difference": 0.018, "mean_absolute_difference_as_percent_of_the_mean_size": 3.2, "mean_absolute_difference_in_changes_between_members_as_percent_of_their_mean_size": 1.9}, "ωB97M-V against r²SCAN+rVV10": {"on_each_member's_sign": {"agree": 4, "disagree": 0}, "on_each_pair's_order": {"agree": 6, "disagree": 0}, "mean_difference": -0.0125, "mean_absolute_difference_as_percent_of_the_mean_size": 5.1, "mean_absolute_difference_in_changes_between_members_as_percent_of_their_mean_size": 9.1}, "RPBE against r²SCAN+rVV10": {"on_each_member's_sign": {"agree": 2, "disagree": 2, "too_close_to_tell": 1}, "on_each_pair's_order": {"agree": 6, "disagree": 3, "too_close_to_tell": 1}, "mean_difference": 0.418, "mean_absolute_difference_as_percent_of_the_mean_size": 74.6, "mean_absolute_difference_in_changes_between_members_as_percent_of_their_mean_size": 44.4}}}, {"quantity": "the reaction energy, in eV", "methods_and_checks": ["Plane-wave PAW DFT on slabs in the DFT code, with no zero-point terms. A learned potential proposed the structures, r²SCAN+rVV10 converged them, and any other method is a single point on those. This sort of step missed our check against measurements. Against 3 measured activation energies of hydrides' and HCl's sticking on Si(001) and Ge(001), with zero-point terms added and the lowest of our mechanisms for each, r²SCAN+rVV10 was off by 0.33 eV on average (98% of their mean size), and too low in each. On the same structures the error was 0.26 eV (77%) in HSE06-D3(BJ), 0.21 eV (62%) in rev-vdW-DF2, 0.19 eV (57%) in RPBE. An apparent activation energy of sticking is only a rough measure of the saddle's energy from the gas. RPBE has no dispersion term, so can put a state that dispersion binds, as it does a large adsorbed molecule, far too high. The methods' agreement is therefore also counted without it."], "members": [{"member": "B(CH₃)₃(g) → B(CH₃)₂* + CH₃*", "note": "Its own record lists a doubt.", "r²SCAN+rVV10": -0.69, "HSE06-D3(BJ)": -0.9, "rev-vdW-DF2": -0.65, "RPBE": 0.92, "ωB97M-V": -1.18}, {"member": "BH₃(g) → BH₂* + H*", "r²SCAN+rVV10": -3.1, "HSE06-D3(BJ)": -3.31, "rev-vdW-DF2": -3.0, "RPBE": -2.36, "ωB97M-V": -3.37}, {"member": "H₂O(g) → OH* + H*", "r²SCAN+rVV10": -2.36, "HSE06-D3(BJ)": -2.46, "rev-vdW-DF2": -2.24, "RPBE": -1.61, "ωB97M-V": -2.69}, {"member": "NH₃(g) → NH₂* + H*", "r²SCAN+rVV10": -2.11, "HSE06-D3(BJ)": -2.29, "rev-vdW-DF2": -2.02, "RPBE": -1.31, "ωB97M-V": -2.47}, {"member": "PH₃(g) → PH₂* + H*", "r²SCAN+rVV10": -2.34, "HSE06-D3(BJ)": -2.64, "rev-vdW-DF2": -2.27, "RPBE": -1.47}], "agreement": {"margin": 0.03, "all methods but RPBE": {"on_each_member's_sign": {"agree": 5, "disagree": 0}, "on_each_pair's_order": {"agree": 9, "disagree": 0, "too_close_to_tell": 1}}, "all methods": {"on_each_member's_sign": {"agree": 4, "disagree": 1}, "on_each_pair's_order": {"agree": 9, "disagree": 1}}, "HSE06-D3(BJ) against r²SCAN+rVV10": {"on_each_member's_sign": {"agree": 5, "disagree": 0}, "on_each_pair's_order": {"agree": 9, "disagree": 0, "too_close_to_tell": 1}, "mean_difference": -0.2, "mean_absolute_difference_as_percent_of_the_mean_size": 9.4, "mean_absolute_difference_in_changes_between_members_as_percent_of_their_mean_size": 8.5}, "rev-vdW-DF2 against r²SCAN+rVV10": {"on_each_member's_sign": {"agree": 5, "disagree": 0}, "on_each_pair's_order": {"agree": 9, "disagree": 0, "too_close_to_tell": 1}, "mean_difference": 0.084, "mean_absolute_difference_as_percent_of_the_mean_size": 4.0, "mean_absolute_difference_in_changes_between_members_as_percent_of_their_mean_size": 3.7}, "ωB97M-V against r²SCAN+rVV10": {"on_each_member's_sign": {"agree": 4, "disagree": 0}, "on_each_pair's_order": {"agree": 6, "disagree": 0}, "mean_difference": -0.363, "mean_absolute_difference_as_percent_of_the_mean_size": 17.6, "mean_absolute_difference_in_changes_between_members_as_percent_of_their_mean_size": 9.2}, "RPBE against r²SCAN+rVV10": {"on_each_member's_sign": {"agree": 4, "disagree": 1}, "on_each_pair's_order": {"agree": 9, "disagree": 0, "too_close_to_tell": 1}, "mean_difference": 0.954, "mean_absolute_difference_as_percent_of_the_mean_size": 45.0, "mean_absolute_difference_in_changes_between_members_as_percent_of_their_mean_size": 36.7}}}]}